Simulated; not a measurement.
{"material": "amorphous Hf₅₅Sc₄₅ oxide", "nominal_atomic_percent": {"Hf": 19.82, "O": 63.96, "Sc": 16.22}, "how_its_cells_were_made": "The learned potential PET-MAD-S 1.6 cooled 6 melts of about 99 atoms (starting temperature 4100 to 4500 K) at 91 to 300 K/ps, with its pressure corrected to DFT's, to 45% of their starting temperature, and then to 300 K in a few ps. VASP, in r²SCAN+rVV10 without spin, then relaxed each glass's atoms and volume at 0 K. Springs kept the hot anions from pairing. So fast a quench leaves more disorder than a real glass has, and the composition may really crystallise or unmix.", "cell": "Number 1 of 6. One cell's values scatter about the glass's.", "atoms_in_the_cell": {"Hf": 20, "O": 64, "Sc": 16}, "structure": {"method": "A learned potential's quench, last relaxed in r²SCAN+rVV10 by our DFT code.", "cubic_cell_side_angstrom": 10.685, "positions_angstrom": {"Hf": [[0.76, 6.37, 8.49], [5.13, 10.03, 1.43], [7.46, 0.79, 8.89], [0.12, 6.71, 1.95], [4.62, 9.64, 9.06], [9.32, 3.37, 8.43], [2.61, 9.13, 6.48], [3.4, 3.53, 8.09], [6.62, 4.4, 6.72], [8.49, 4.79, 4.08], [8.66, 3.68, 1.09], [8.87, 1.59, 5.59], [3.81, 2.06, 0.29], [3.8, 3.66, 4.97], [1.28, 1.12, 8.05], [5.4, 0.98, 6.1], [9.9, 9.36, 7.85], [3.1, 5.1, 2.15], [7.71, 9.92, 3.61], [8.05, 8.91, 0.45]], "O": [[4.17, 1.15, 2.06], [0.63, 10.29, 9.46], [2.63, 4.7, 6.4], [2.0, 3.64, 4.05], [8.17, 2.3, 10.17], [7.32, 5.09, 0.46], [10.37, 2.28, 6.87], [6.51, 0.42, 2.51], [1.41, 8.37, 1.83], [4.49, 5.42, 0.44], [4.44, 6.68, 2.73], [3.04, 10.43, 8.1], [10.64, 2.14, 9.35], [1.57, 8.92, 4.66], [2.42, 2.25, 6.8], [6.94, 7.48, 10.18], [1.58, 7.25, 6.9], [10.21, 5.45, 5.0], [2.36, 2.37, 9.48], [2.26, 5.01, 9.09], [4.53, 4.04, 3.16], [4.58, 1.86, 4.43], [1.79, 6.2, 3.32], [9.11, 10.11, 1.76], [5.02, 5.26, 5.56], [9.52, 8.33, 6.28], [1.82, 7.62, 9.72], [3.67, 0.03, 10.59], [3.94, 10.4, 5.6], [6.31, 10.32, 10.34], [9.79, 7.44, 8.76], [10.41, 2.59, 1.2], [7.03, 0.69, 5.08], [10.04, 2.9, 4.36], [7.59, 4.79, 8.49], [3.85, 7.7, 5.34], [0.82, 10.18, 6.89], [9.99, 7.95, 3.39], [7.71, 3.21, 2.72], [4.81, 5.2, 8.29], [8.79, 10.12, 9.68], [5.57, 2.92, 0.84], [9.42, 0.09, 4.33], [9.35, 7.39, 0.67], [5.0, 2.95, 6.65], [4.31, 8.36, 0.07], [1.39, 0.81, 3.77], [4.05, 7.96, 8.03], [3.84, 9.45, 2.79], [1.47, 5.52, 0.87], [7.47, 5.85, 5.65], [6.75, 8.65, 4.67], [2.47, 3.2, 1.32], [6.66, 8.62, 1.92], [9.65, 5.01, 2.3], [8.71, 0.2, 7.33], [7.63, 2.41, 7.56], [7.11, 6.0, 3.07], [7.66, 3.35, 5.32], [9.86, 4.66, 10.08], [4.85, 2.64, 9.23], [10.57, 4.74, 7.57], [5.86, 0.04, 7.84], [1.0, 0.18, 1.3]], "Sc": [[6.0, 6.88, 4.51], [0.26, 9.86, 3.04], [1.07, 3.74, 10.56], [8.43, 6.25, 9.75], [2.91, 7.85, 3.49], [0.62, 3.91, 5.75], [6.08, 6.58, 1.43], [10.18, 0.7, 0.2], [3.27, 0.41, 3.77], [0.78, 2.47, 2.96], [3.74, 6.33, 6.73], [5.83, 2.39, 2.74], [3.62, 6.7, 9.78], [5.88, 4.25, 9.98], [1.92, 9.4, 0.17], [0.05, 7.41, 5.17]]}}, "density": {"method": "The volume that VASP's r²SCAN+rVV10 gave after the learned potential's quench.", "known_error": "It was 4% from the measured density (root mean square) in 45 oxide glasses and dense films.", "g_per_cm3": 7.23}, "thermal_conductivity": {"method": "Calculated by the harmonic theory of Allen and Feldman, in r²SCAN+rVV10 without spin, by our plane-wave PAW DFT code. That relaxed the cell's atoms again at its volume, to 0.003 eV/Å, and found its force constants by perturbation theory, at 500 eV and Γ. They were interpolated to 4×4×4 wavevectors, with the long-ranged forces of the Born charges. A mode's diffusivity sums its couplings to the others by the heat flux, and we gave that sum's delta function a Gaussian's standard deviation of 1.2 meV, which is four spacings of the lower half of the modes. The modes have Bose–Einstein statistics, and the structure is frozen at every temperature. Anharmonicity, the long free paths of sound waves, any electrons' heat and a film's interfaces are left out.", "known_error": "It usually reads low, and it failed its check on films. For about 55 bulk oxide glasses at room temperature, it gave a median 0.8 of the measured value, and 0.65 to 1.1 for eight in ten. About a quarter of those were measured as diffusivities, which we multiplied by our own heat capacities. For 19 oxide and nitride films the median was 0.8 too, but that range was 0.5 to 1.6, and it predicted the changes between one laboratory's films no better than assuming none. In–Zn and In–Ga–Zn oxides read 0.45 to 0.75, and no oxide of Hf or Zr could be checked. Other temperatures are nearly unchecked, and the cold values can be much lower still, as Si₃N₄'s was at 100 K.", "at_300_k_w_per_m_k": 0.886, "along_x_y_and_z_at_300_k_w_per_m_k": [0.804, 0.908, 0.947], "by_temperature_w_per_m_k": {"100 K": 0.423, "150 K": 0.597, "200 K": 0.728, "250 K": 0.821, "300 K": 0.886, "400 K": 0.967, "500 K": 1.01, "600 K": 1.04}}, "dielectric_response": {"method": "Perturbation theory in r²SCAN+rVV10 by our DFT code, on a shifted 2×2×2 mesh, with the ions' part from the harmonic modes at Γ. One soft mode can dominate that part in a cell.", "known_error": "These weren't themselves checked against measurements. In 356 oxide cells both constants were a median 2% above those of a method in VASP, whose static constant erred by about 25% against measured oxides. That one was 1.6 to 1.8 times too high for five of nine films with much La or Zr, and only 0.4 to 0.6 of the four highest measured constants, those of Nb₂O₅, SrTa₂O₆, LaLuO₃ and a bismuth borate.", "electronic_dielectric_constant": 4.33, "static_dielectric_constant": 18.3, "mean_born_charges_e": {"Hf": 4.88, "O": -2.46, "Sc": 3.75}}, "notes_on_the_results": {"remarks": ["2 of the 6 melts showed Bragg peaks at first, and ended amorphous only when cooled again, faster."]}, "run_times": ["r²SCAN+rVV10 relaxation, perturbation theory with a field and Allen–Feldman sums in our DFT code (100 atoms): 779 s on 16 vCPUs (AMD EPYC)."]}